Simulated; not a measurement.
{"formula": "LaNiIn4", "space_group": "Cmcm", "property": "vacancy", "of": {"defect": "In vacancy", "site": ["In", "4a", 0, 0, 0], "charge": 0}, "method": {"name": "r²SCAN supercell, relaxed in a fixed cell", "program": "dft", "known_error": "In 25 pure metals the vacancy's energy was 0.3 eV from the measured one on average and up to 1.1 eV off; no alloy or metallic compound was checked, and of magnetic compounds only two oxides, whose O vacancies were 0.3 and 0.9 eV too high."}, "notes": ["It is in a supercell of 48 atoms that repeats every 10.8 Å.", "In the compound the chemical potential of In is at most its element's, and wherever it is lower, the vacancy costs less by as much.", "An element's sites are numbered in the order in which the structure lists them."], "values": {"formation_energy_with_its_atom_put_in_its_element_eV": 1.05, "the_same_with_no_atom_moved_eV": 1.18, "element_as": "tetragonal In (space group I4/mmm)", "change_of_net_moment_muB": 0.0}, "structure": {"cell": {"a": 4.497, "b": 16.949, "c": 7.24}, "sites": [["La", "4c", 0, 0.3831, 0.25], ["Ni", "4c", 0, 0.7263, 0.25], ["In", "4a", 0, 0, 0], ["In", "4c", 0, 0.5768, 0.25], ["In", "8f", 0, 0.1899, 0.0495]], "relaxed_in": "r²SCAN", "starting_structure": "a measured one from the Crystallography Open Database"}, "ground_state": {"method": "r²SCAN", "program": "dft", "energy_above_hull_meV_per_atom": 0, "magnetic_order": "none"}, "notes_on_the_results": {"notes": ["Of the sites that DFT relaxed, the cheapest is In1.", "Relaxing moves the nearest atoms: 8 In by 0.03 to 0.15 Å inwards; 4 La by 0.04 Å outwards.", "A learned potential (PET-OMat) gave DFT its first guesses, and found no other low minimum by pushing the atoms around this vacancy. Also relaxed: In2, 0.11 eV higher (its largest move is In's 0.09 Å); In3, 0.48 eV higher (its largest move is In's 0.32 Å). Part of that comparison is only on the relaxation's coarser k-points."]}, "run_times": {"this_property": ["The learned potential PET-OMat, relaxations of a supercell with a vacancy (47 atoms, 3 defect positions): 63 s on 16 vCPUs (AMD EPYC).", "r²SCAN relaxation in a fixed cell, 5 runs (18 k-points): from 33 s (48 atoms, 4 steps) to 80 s (47 atoms, 5 steps) on 16 vCPUs (AMD EPYC), summing to 4.6 min.", "r²SCAN single point, 14 runs: from 25 s (47 atoms, 18 k-points) to 2.9 min (47 atoms, 144 k-points) on 16 vCPUs, summing to 18 min.", "r²SCAN single point (12 atoms, 72 k-points): 12 s on 4 vCPUs (AMD EPYC).", "Together these used 6.3 vCPU-hours.", "Its runs, timed or not, include those on the perfect crystal, but not any shared ones behind its element's energy."]}}